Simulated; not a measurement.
{"step": "Ru(tmm)* → Ru(CH2C(CH)CH2)* + H*", "abbreviations": {"tmm": "trimethylenemethane, C4H6"}, "face": "CsCl-type RuSi(110)", "about": "Part of a network of reactions for the thermal atomic layer deposition of RuSi on itself. The slab was cut from the crystal at rev-vdW-DF2's lattice (a = 2.931 Å), and is 6.3 Å thick, with its lowest 50% of atoms held and Ru and Si outermost. In rev-vdW-DF2 it had the lowest surface energy of 8 endings of 5 low-index faces that aren't polar, each in its smallest cell, at chemical potentials midway between those of the film's equilibria with its two neighbouring solids. In rev-vdW-DF2's tests of this slab with Cl, CO and an adatom, a finer k-mesh than the energies' moved an energy of adsorption by up to 0.03 eV (1.5%), a wider cell (where the site was the same) by 0.02 eV (1.1%), and more held layers by 0.04 eV (2.2%), where the percentages are of those energies' mean size. The film is taken to be this form of the crystal, though it may grow in another, or be amorphous.", "method": "Plane-wave PAW DFT in our DFT code. rev-vdW-DF2 made the structures and vibrations, from starts that learned potentials proposed, and r²SCAN+rVV10, optB88-vdW and RPBE are single points on those structures. optB88-vdW is close kin to rev-vdW-DF2, so their agreement shows little, and RPBE has no dispersion, so it binds large fragments too weakly. A star marks what is adsorbed. Each fragment is alone in its cell on a clean face, where a film that grows is crowded and rough. Energies are electronic, with no zero-point energy unless they say so. The slab is Ru32Si32, with its lowest 32 atoms held, in a cell of 0.97 nm² by 22.5 Å, with a dipole correction. Its k-mesh is 2×2 shifted for structures and 3×3 for energies, which are extrapolated from a Gaussian smearing of 0.2 eV. Each energy had a search for lower electronic states. rev-vdW-DF2's also tested for a magnet, and the other methods have spin only where it found one. Wavenumbers are with the slab held still, so by the reduced mass the stretch of a bond to one of its atoms is too low, by up to about half where that atom is much the lighter. Reactants and products are each at their lowest found, and apart, from runs that aren't among those timed here. Atoms count as bonded within 1.22 times the sum of their covalent radii plus 0.1 Å, and hollows of different stacking aren't told apart.", "search": "The learned potential PET-MAD began 18 scans and 40 guesses with the bonds half made, and refined the lowest, which it also tried at 24 other places. Another learned potential climbed from 32 copies of the lowest tops. DFT tried 2 of the lowest paths, and a lower one may exist. Moves between sites and conformers are taken to be faster than the step. One calculator jumped between all these structures, which is the likely cause of any warning on its trajectory's energy.", "known_errors": ["Against 15 barriers of small molecules on Ru, Rh, Ir and NiAl, derived from measurements (three are those of functionals that match molecular beams, one of them RPBE), the mean absolute error was 0.41 eV (46% of the mean size) in rev-vdW-DF2, 0.50 (55%) in r²SCAN+rVV10, 0.35 (39%) in optB88-vdW and 0.16 (18%) in RPBE. On average rev-vdW-DF2 put the 7 from the gas 0.56 eV (77%) too low, the 5 splittings on the surface 0.29 eV (31%) too low and the 3 recombinations 0.28 eV (22%) too high. In rev-vdW-DF2, 29 differences between them of over 0.2 eV (0.87 on average) were 58% off, and 86% had the right sign. So rev-vdW-DF2 missed our pass mark (0.2 eV and 25%, with differences under 50% off and 85% right in sign). RPBE met it. Trends between faces are barely tested. No measured case had a halogen, a precursor or a large ligand, or was on Mo or a silicide.", "In all 26 whole reactions that were checked against tabulated enthalpies (of metal halides, carbonyls and RuO₄), all four methods put the way from the gaseous precursor to the film too far uphill, by a mean 1.6 to 1.9 eV a molecule (47% to 57% of the mean size). Their spread doesn't show this error, and how it's shared among the steps is unknown.", "A random 162 steps were searched again on PET-MAD alone, about three times as hard and from another seed. In rev-vdW-DF2 its top was over 0.1 eV lower (about 14% of a typical barrier) in 24, and that much higher in 11. Only 10 of the lower ones were converged saddles that lead to the products, and those were at most 0.5 eV lower.", "As a test of the program alone, VASP made r²SCAN+rVV10 single points on the same structures for 1099 steps of smaller fragments without spin. Its barriers differed from our DFT code's by a mean 0.004 eV (0.6% of their mean size), and by at most 0.03."], "outcome": "The top is a saddle that was converged on DFT's forces, with a negative curvature along its mode. DFT relaxations from its two sides gave the structures before and after it. Those could stop at 0.05 eV/Å, so either may be a shelf and no true minimum.", "top_above_the_reactants_eV": {"rev-vdW-DF2": 1.05, "r²SCAN+rVV10": 1.11, "optB88-vdW": 1.2, "RPBE": 1.24, "range": "0.19 eV, 17% of their mean size (0.15 eV without RPBE)"}, "reaction_energy_eV": {"rev-vdW-DF2": 0.26, "r²SCAN+rVV10": 0.31, "optB88-vdW": 0.36, "RPBE": 0.39, "range": "0.13 eV, 39% of their mean size (0.10 eV without RPBE)", "signs": "agree"}, "rates": {"about": "By transition-state theory, at kT/h over the highest in free energy of the top and the two sides, with no tunnelling, diffusion or count of equivalent paths. Where two fragments meet, a constant is per site, and is to be multiplied by both coverages. The adsorbate's atoms vibrate harmonically on a rigid slab, with imaginary modes and those under 50 cm⁻¹ raised to that, which understates the entropy of what is loosely bound.", "°C": [200, 300, 400], "forward": {"rev-vdW-DF2_zero_point_change_to_the_top_eV": -0.15, "rev-vdW-DF2_prefactor_over_the_top_at_300_°C_per_s": "2.9e+12", "log10_rate_constant_per_s": {"rev-vdW-DF2": [2.8, 4.6, 5.8], "r²SCAN+rVV10": [2.3, 4.1, 5.4], "optB88-vdW": [1.3, 3.3, 4.7], "RPBE": [0.8, 2.9, 4.4], "range": [2.0, 1.7, 1.4], "range_without_RPBE": [1.5, 1.3, 1.1]}}, "backward": {"rev-vdW-DF2_zero_point_change_to_the_top_eV": 0.0, "rev-vdW-DF2_prefactor_over_the_top_at_300_°C_per_s": "5.5e+12", "log10_rate_constant_per_s": {"rev-vdW-DF2": [4.2, 5.7, 6.8], "r²SCAN+rVV10": [4.2, 5.7, 6.8], "optB88-vdW": [3.7, 5.3, 6.4], "RPBE": [3.6, 5.2, 6.3], "range": [0.6, 0.5, 0.5], "range_without_RPBE": [0.5, 0.4, 0.4]}}}, "in_rev-vdW-DF2": {"apart": {"Ru(tmm)*": "Ru to 2 Ru and 2 Si; C to 1 Ru", "Ru(CH2C(CH)CH2)*": "Ru to 2 Ru and 2 Si; C to 1 Ru (×2)", "H*": "H to 1 Ru"}, "along_the_path": {"before": {"eV_against_the_top_on_the_structures_mesh": -0.83, "parting_C6–H7_Å": 1.1, "bonded": "Ru to 2 Ru and 2 Si; C to 1 Ru (×2)"}, "top": {"eV_against_the_top_on_the_structures_mesh": 0.0, "parting_C6–H7_Å": 1.61, "bonded": "Ru to 2 Ru and 2 Si; C to 1 Ru and 1 Si; H to 1 Ru; C to 1 Ru"}, "after": {"eV_against_the_top_on_the_structures_mesh": -0.17, "parting_C6–H7_Å": 2.36, "bonded": "Ru to 2 Ru and 2 Si; C to 1 Ru and 1 Si; H to 1 Ru; C to 1 Ru"}}, "at_the_top": {"bonds_to_the_slab_Å": {"Ru1–Si(s)": [2.26, 2.32], "Ru1–Ru(s)": [2.63, 2.83], "C6–Ru(s)": [2.17], "C6–Si(s)": [2.39], "H7–Ru(s)": [1.66], "C9–Ru(s)": [2.23]}, "own_bonds_Å": {"Ru1–C2": 2.15, "Ru1–C5": 2.18, "C2–C5": 1.43, "Ru1–C6": 2.39, "C5–C6": 1.44, "C5–C9": 1.47}, "bader_charge_e": -0.9, "bader_charges_e": {"Ru1": -0.36, "C2": -0.17, "C5": -0.05, "C6": -0.29, "C9": -0.15}, "work_function_eV": {"clean": 5.14, "with_it": 4.42}, "d_band_centre_of_the_bonded_atoms_when_clean_eV": -1.33, "largest_move_of_a_slab_atom_Å": 0.25, "wavenumbers_cm-1": "731i 107 133 166 184 194 259 320 342 398 459 500 587 620 680 723 852 870 901 960 1033 1044 1161 1304 1323 1416 1428 1830 2929 3000 3006 3016 3096", "structure_Å": "Ru1 0.00 0.00 1.52; C2 -0.77 0.33 3.50; H3 -0.61 -0.60 4.06; H4 -0.45 1.24 4.00; C5 -1.86 0.41 2.57; C6 -2.21 -0.81 1.90; H7 -3.81 -0.80 1.69; H8 -2.00 -1.73 2.46; C9 -2.39 1.70 2.11; H10 -3.48 1.79 2.25; H11 -1.89 2.55 2.59; Si(s) 0.85 1.55 0.02; Si(s) -0.95 -1.28 -0.08; Ru(s) 1.72 -1.13 -0.12; Ru(s) -1.83 1.49 -0.03; Ru(s) -3.41 -0.98 0.10"}}, "run_times": ["a search for a fragment's poses with the learned potential PET-MAD (75 atoms): 384 s on 16 vCPUs (AMD EPYC).", "a search for a step's saddles with the learned potential PET-MAD (75 atoms): 811 s on 16 vCPUs (Intel Xeon).", "rev-vdW-DF2 search for a saddle and its ends in our DFT code, with the learned potential PET-MAD choosing the steps (75 atoms): 448 s on 16 vCPUs (AMD EPYC).", "rev-vdW-DF2 relaxation of a slab in our DFT code (64 atoms): 22 s on 16 vCPUs (AMD EPYC).", "rev-vdW-DF2 single point on a slab in our DFT code, with a search for lower electronic states, 3 runs (64 to 75 atoms): 13 to 142 s each on 16 vCPUs (AMD EPYC).", "r²SCAN+rVV10 single point on a slab in our DFT code, with a search for lower electronic states, 2 runs (64 to 75 atoms): 57 to 145 s each on 16 vCPUs (AMD EPYC, Intel Xeon).", "optB88-vdW single point on a slab in our DFT code, with a search for lower electronic states, 2 runs (64 to 75 atoms): 25 to 44 s each on 16 vCPUs (AMD EPYC, Intel Xeon).", "RPBE single point on a slab in our DFT code, with a search for lower electronic states, 2 runs (64 to 75 atoms): 15 to 48 s each on 16 vCPUs (AMD EPYC).", "searches for saddles and their ends with a learned potential, and not DFT (75 atoms): 18 s on one shared H100.", "rev-vdW-DF2 force constants of an adsorbate by finite differences in our DFT code, 2 runs (75 atoms): 250 to 297 s each on 16 vCPUs (AMD EPYC)."]}